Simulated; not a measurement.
{"formula": "La3Ru2Ga7", "space_group": "Cmmm", "property": "Bader charges", "method": {"name": "r²SCAN, with Bader's analysis of the density", "program": "our DFT code", "known_error": "In our tests on over 100 crystals, our DFT code's and VASP's mean charges of an element differed by 0.01 e in the median, and by about 0.3 e at most, in perchlorates, where our DFT code's match a calculation with all the electrons."}, "notes": ["Sites are numbered by element in the order of the structure's list, and are given only where an element's atoms differ by 0.05 e or more.", "A Bader charge is not an oxidation state: in a salt it's usually smaller, and in an alloy it also counts how the atoms share the space.", "Our own script averages the atoms' charges, and gives any maximum of the density on a bond between two like atoms of a non-metal or metalloid to those atoms.", "Electrons between the atoms, as in an electride, count as an atom's unless the density has a maximum there."], "values": {"mean_charges_e": {"La": 1.3, "Ru": -1.02, "Ga": -0.27}, "charges_of_unlike_sites_e": {"La1": 1.25, "La2": 1.32, "Ga1": -0.01, "Ga2": -0.13, "Ga3": -0.12, "Ga4": -0.67}, "mean_basin_volumes_Å3": {"La": 24.5, "Ru": 20.8, "Ga": 20.8}}, "structure": {"cell": {"a": 4.696, "b": 23.453, "c": 4.728}, "sites": [["La", "2a", 0, 0, 0], ["La", "4i", 0, 0.1857, 0], ["Ru", "4j", 0, 0.3982, 0.5], ["Ga", "2c", 0.5, 0, 0.5], ["Ga", "4i", 0, 0.4055, 0], ["Ga", "4j", 0, 0.0963, 0.5], ["Ga", "4j", 0, 0.2847, 0.5]], "relaxed_in": "r²SCAN", "starting_structure": "a calculated one from the Alexandria database"}, "ground_state": {"method": "r²SCAN", "program": "our DFT code", "energy_above_hull_meV_per_atom": 98, "magnetic_order": "none"}, "run_times": {"this_property": ["Our DFT code, r²SCAN single point with Bader charges (12 atoms, 432 k-points): 28 s on 16 vCPUs (Intel Xeon)."]}}